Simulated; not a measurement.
{"formula": "ScFePd4Ga2", "space_group": "P4/mmm", "property": "electric field gradients and quadrupole couplings", "method": {"name": "r²SCAN", "program": "our DFT code", "known_error": "In our tests on 74 crystals, none a known magnet or with a U, 83 quadrupole couplings lay typically 10% from the measured ones, but small ones can be far off, and in four salts with nearly degenerate d orbitals Fe's Mössbauer splittings were mostly 1.6 to 3 times too large."}, "notes": ["The gradients are for atoms at rest. Vzz is the tensor's principal value of largest size. A coupling is the size of eQVzz/h, for the isotope's tabulated quadrupole moment Q (Stone, IAEA, INDC(NDS)-0833, 2021). A site's number counts its element's sites in the structure's order.", "The gradient at Pd is what is left of large parts that cancel. In our repeats of gradients over 0.3 × 10²¹ V/m² that passed our other checks, our DFT code's and VASP's sizes differed by over a quarter at 3 of 36 sites of Pd and 12 of 55 of Pt.", "The gradients are those of the magnetic state, whose order, uneven filling of the orbitals or slight distortion can give a site a gradient or an asymmetry that the structure's symmetry forbids. Where it makes a site's atoms differ, the largest is given. An NQR line leaves out the hyperfine field of that order, which would split it.", "The remaining notes are on the crystal's structure and ground state.", "r²SCAN puts the magnetic metals Cr, Fe and Co too low in energy beside many of their compounds, so one that has been made can seem unstable, most of all where that element is among its competing phases.", "r²SCAN can give a metal moments that are too large, or that the real one lacks, and can choose the wrong order."], "caution": "Some of these results are doubtful; see the notes after them.", "structure": {"cell": {"a": 4.35, "c": 6.342}, "sites": [["Sc", "1a", 0, 0, 0], ["Fe", "1d", 0.5, 0.5, 0.5], ["Pd", "4i", 0, 0.5, 0.2632], ["Ga", "1b", 0, 0, 0.5], ["Ga", "1c", 0.5, 0.5, 0]], "relaxed_in": "r²SCAN", "starting_structure": "a calculated one from the Open Quantum Materials Database"}, "values": {"sites": {"Sc": {"Vzz_1e21_V_per_m2": 0.02}, "Fe": {"Vzz_1e21_V_per_m2": null}, "Pd": {"Vzz_1e21_V_per_m2": -3.5, "asymmetry": 0.49, "isotope": "105Pd", "quadrupole_coupling_size_MHz": 55.8, "highest_NQR_line_MHz": 16.0}, "Ga1": {"Vzz_1e21_V_per_m2": -0.82, "asymmetry": 0.0, "Vzz_axis": "along c", "isotope": "69Ga", "quadrupole_coupling_size_MHz": 3.39, "highest_NQR_line_MHz": 1.69}, "Ga2": {"Vzz_1e21_V_per_m2": 1.83, "asymmetry": 0.0, "Vzz_axis": "along c", "isotope": "69Ga", "quadrupole_coupling_size_MHz": 7.55, "highest_NQR_line_MHz": 3.78}}}, "ground_state": {"method": "r²SCAN", "program": "our DFT code", "energy_above_hull_meV_per_atom": 74, "magnetic_order": "antiferromagnetic"}, "notes_on_the_results": {"notes": ["In 10²¹ V/m², Vzz comes out as −0.03 (asymmetry 0.00) at Fe. That isn't given as a value, since it changes much with the k-points.", "By Löwdin's projections, Ga1's p orbital along the axis of Vzz holds 0.85 electrons, and the two across it 0.86 each on average; Ga2's p orbital along the axis of Vzz holds 0.88 electrons, and the two across it 0.89 each on average. These counts move charge from anions to cations, so they compare only between sites with like neighbours, and to about 0.03 electron. In our tests an imbalance of under 0.2 electron followed the gradient poorly.", "At Sc and Pd, a coarser mesh of k-points may change the gradient by up to a quarter, or by 0.04 × 10²¹ V/m² where it is small.", "At Sc the asymmetry comes out as 0.00, and 45Sc's coupling and highest NQR line as 0.105 and 0.022 MHz. Only Vzz is given as a value, and it shows only that the gradient is near zero, since in a metal so small a one may be mostly the k-mesh's noise."]}, "run_times": {"this_property": ["Our DFT code, r²SCAN single point with electric field gradients, 2 runs (16 atoms, spin-polarised): 23 s (768 k-points) and 38 s (384 k-points) on 16 vCPUs.", "Our DFT code, r²SCAN single point (16 atoms, 384 k-points, spin-polarised): 21 s on 16 vCPUs (AMD EPYC).", "Together these used 22 vCPU-minutes."]}}